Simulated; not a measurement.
{"formula": "CuMg2InS4", "space_group": "I-42m", "property": "surface energy and band edges", "of": {"face": "(1 1 0)", "terminations": ["CuInS2, with S at 1.89 Å beneath it as cut", "S, with 2 Mg at 0.09 Å beneath it as cut"]}, "method": {"name": "r²SCAN on a slab, with HSE06 for the band edges that are marked so", "program": "dft", "known_error": "In our tests on ten faces, ionisation energies were on average 0.4 eV off in HSE06 and 0.8 in r²SCAN, and up to 1.1 and 1.7 too low (MgO), and seven faces' affinities 0.3 and 0.4 eV off on average, and up to 0.9 and 1.2; the surface energy is untested."}, "notes": ["Those differ slightly, which adds to the error of any difference between the runs, and can by itself fail a check.", "The band edges are the crystal's own, and leave out the face's states in the gap, which either side may hold.", "The cut breaks 4.5 Mg–S (2.44 Å), 2.3 Cu–S (2.33 Å) and 2.3 In–S (2.48 Å) bonds per nm², for the two new faces together.", "The slab's two sides differ, so its energy and stress are their means, and any pair of numbers is in the order of the terminations.", "The slab is bare and stoichiometric. A learned potential (PET-OMat) chose its cut and starting positions, from which r²SCAN relaxed it, with its middle held. A reconstruction may have been missed.", "The remaining notes are on the crystal's structure and ground state.", "r²SCAN puts Cu's and Ag's filled d levels too high, so such a compound's gap is typically 0.6 to 1.1 eV too narrow, and can close."], "values": {"mean_surface_energy_J_per_m2": 0.6, "ionisation_energy_eV": [5.67, 5.37], "electron_affinity_eV": [4.14, 3.84], "ionisation_energy_hse06_eV": [6.36, 6.14], "electron_affinity_hse06_eV": [3.95, 3.73], "filled_surface_states_above_valence_top_eV": 0.11, "mean_tensile_surface_stress_averaged_over_directions_N_per_m": 0.0, "outer_atoms_move_out_from_slab_middle_A": [{"Cu": -0.56, "S": 0.1, "In": -0.44}, {"S": -0.01}]}, "structure": {"cell": {"a": 5.609, "c": 11.159}, "sites": [["Cu", "2a", 0, 0, 0], ["Mg", "4d", 0, 0.5, 0.25], ["In", "2b", 0, 0, 0.5], ["S", "8i", 0.2385, 0.2385, 0.1223]], "relaxed_in": "r²SCAN", "starting_structure": "a calculated one, made by putting other elements into a structure from the Materials Project or the Crystallography Open Database and relaxing it with the learned potential PET-OMat", "slab": {"atoms": 40, "thickness_A": 19.8, "surface_cell": {"a": 6.85, "b": 6.85, "gamma": 109.2}}}, "ground_state": {"method": "r²SCAN", "program": "dft", "energy_above_hull_meV_per_atom": 28, "magnetic_order": "none"}, "run_times": {"this_property": ["The learned potential PET-OMat, first guess at the structure, which DFT may not use (8 atoms): 10 s on 4 vCPUs (AMD EPYC).", "The learned potential PET-OMat, screening and relaxations of candidate slabs, 3 runs (at most 128 atoms): from 59 s (1 face) to 8.1 min (13 faces) on 16 vCPUs (AMD EPYC), summing to 11 min.", "r²SCAN single point, 9 runs: from 19 s (40 atoms, 9 k-points, cell with vacuum) to 2.5 min (64 atoms, 49 k-points, cell with vacuum) on 16 vCPUs (AMD EPYC), summing to 7.5 min.", "r²SCAN single point, 9 runs: from 9 s (8 atoms, 63 k-points) to 77 s (8 atoms, 1,200 k-points) on 4 vCPUs (AMD EPYC), summing to 4.7 min.", "r²SCAN relaxation in a fixed cell, 5 runs (cell with vacuum): from 19 s (24 atoms, 9 k-points, 5 steps) to 51 s (64 atoms, 6 k-points, 5 steps) on 16 vCPUs (AMD EPYC), summing to 2.7 min.", "r²SCAN single point with band energies, 2 runs (cell with vacuum): 42 s (40 atoms, 9 k-points, bands at 13 k-points) and 2.2 min (64 atoms, 8 k-points, bands at 18 k-points) on 16 vCPUs (AMD EPYC).", "r²SCAN single point with band energies (8 atoms, 75 k-points, bands at 1 k-point): 7 s on 4 vCPUs (AMD EPYC).", "HSE06 single point (8 atoms, 75 k-points): 13 s on 16 vCPUs (Intel Xeon Platinum 8175M).", "HSE06 single point, 3 runs (cell with vacuum): from 3.5 min (24 atoms, 4 k-points) to 17 min (48 atoms, 4 k-points) on 16 vCPUs (AMD EPYC), summing to 31 min.", "r²SCAN relaxation in a fixed cell, 2 runs (9 k-points, cell with vacuum): 3.2 min (48 atoms, 5 steps) and 9.9 min (64 atoms, 8 steps) on 16 vCPUs (AMD EPYC).", "r²SCAN single point, 2 runs (9 k-points, cell with vacuum): 44 s (48 atoms) and 2.4 min (64 atoms) on 16 vCPUs (AMD EPYC).", "r²SCAN single point (48 atoms, 4 k-points, cell with vacuum): 97 s on 4 vCPUs (AMD EPYC).", "r²SCAN single point with band energies (64 atoms, 9 k-points, bands at 16 k-points, cell with vacuum): 5.2 min on 16 vCPUs (AMD EPYC).", "Together these used 21 vCPU-hours.", "These runs were for 5 cuts of its faces together."]}}